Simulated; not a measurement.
{"material": "amorphous SiO₂/largely crystalline HfO₂ with an oxide layer of 75% Li and 25% Na", "family": "dipole layers between amorphous silica and largely crystalline hafnia", "design": {"dopant": "Li", "codopant": "Na", "share": 25}, "added_cations_1e14_per_cm2": {"Li": 5.44, "Na": 1.81}, "method": "Learned potentials made this structure. NEP89 quenched the two films, and PET-MAD relaxed them, and then, with every mass set to 25 u, melted the middle of the stack at 5000 K, held it at 3200 K for 4.5 ps, cooled it to 1400 K in 9 ps and then to 100 K, and relaxed it. r²SCAN at 500 eV (PAW, Γ point, dipole correction) then relaxed it for up to 12 steps, towards 0.12 eV/Å. Atoms tagged 0 stayed where the potentials put them, and those tagged 2 moved as one body. The undoped stacks' and crystalline oxides' values were calculated beforehand in the DFT code, with the same PAW files. A threshold shift is the vacuum step of a blank, which is the same stack with a layer of HfO₂, less this stack's.", "check_against_measurements": "This method missed its check: for six elements, differences between mean shifts were 0.32 V off, where 0.25 was allowed and predicting no change gives 0.44. That supports a large change's direction, and not its size. The other quantities are unchecked. No measured shift was compared for Li. No measured shift was compared for Na.", "limits": "There is no silicon channel, gate metal or fixed charge, and the layer was put at the interface by hand. The potentials have no explicit long-range electrostatics. PET-MAD's energies favour large dipoles more than r²SCAN's do, so it probably exaggerates differences between layers. The slab's free faces can set its gap. The melt's height is fixed by an assumed volume for each oxide, which the added thickness mostly repeats.", "note": "This is one small glass. Its step scatters from glass to glass by 0.6 to 1.2 V, depending on the layer, so only the mean of many is a prediction. A state's shares are as the DFT code divides it among the atoms, and another division would give other shares.", "zero_of_the_shifts": "The blank only adds HfO₂ to HfO₂, which should shift nothing, yet its vacuum step lies 0.26 ± 0.05 V from that of the stack with no layer, for an unknown cause. So the zero of these shifts is unsure by about that much, and those from the blank were mostly more negative than the measured ones.", "threshold_shift_of_all_cells_V": {"mean": -1.028, "standard_error": 0.078, "cells": 127, "mean_from_the_stack_with_no_layer": -0.762}, "r2SCAN": {"vacuum_step_hafnia_less_silica_eV": -0.875, "slab_gap_eV": 4.398, "highest_filled_state_shares": {"Si": 0.04, "O": 0.93, "Hf": 0.0, "Li": 0.02, "Na": 0.0}, "lowest_empty_state_shares": {"Si": 0.01, "O": 0.42, "Hf": 0.55, "Li": 0.01, "Na": 0.01}, "threshold_shift_V": -0.52, "largest_force_left_eV_per_angstrom": 0.113, "dopants": {"Li": {"effective_coordination_number": 2.77, "oxygen_bond_angstrom": 1.903, "share_of_its_oxygens_on_Si": 0.47, "share_of_its_oxygens_on_Hf": 0.76}, "Na": {"effective_coordination_number": 3.08, "oxygen_bond_angstrom": 2.365, "share_of_its_oxygens_on_Si": 0.43, "share_of_its_oxygens_on_Hf": 0.86}}, "Si_O_Si_bridges": 43, "oxygens_on_one_Si": 10, "O_O_bonds": 0}, "structure_from_the_learned_potentials": {"cell_angstrom": [10.5, 10.5, 28.0], "elements": "Si O O Si O O O O O O O O O O Si O O O O Si O Si O Si O O O Si O O Si O Si Si O O O O O Si O O Si Si Si Si Si O O O O O O Si Si O O O Si Si Si Si O O O O O O Si Si O O O O Hf O O Hf Hf O O Hf O O O O O Hf Hf O O Hf Hf O O Hf O O O O O Hf O O O Hf Hf Hf O O Hf O O O Hf O O O O O O O O Hf O Hf Hf Hf Hf O O O O O O O O Hf Hf Hf Hf O O O Li O Li Li Na Li O O Li O Li Na", "tags": "100111110011010010000000101011011001100100010100000110010011110011111001221221222221111112221121211121212221121212221122112211212111221212221111111111111111", "positions_angstrom": [[5.742, 5.557, 10.039], [6.033, 1.217, 6.459], [3.886, 8.082, 8.775], [3.225, 4.717, 12.027], [1.36, 1.322, 12.119], [0.295, 6.807, 11.953], [10.292, 0.515, 9.931], [6.103, 7.072, 10.335], [4.447, 2.524, 8.185], [1.002, 2.716, 5.422], [3.4, 3.121, 12.498], [7.002, 4.665, 10.512], [8.086, 0.843, 8.144], [1.347, 7.906, 9.809], [3.244, 1.565, 8.715], [6.092, 9.52, 7.991], [1.675, 4.629, 11.475], [9.304, 9.105, 8.193], [6.905, 5.936, 6.187], [1.547, 9.244, 6.026], [5.449, 5.414, 8.438], [9.769, 4.477, 8.654], [0.288, 3.91, 7.554], [2.596, 6.413, 6.149], [6.609, 0.096, 12.458], [10.462, 9.365, 5.746], [8.108, 9.737, 10.403], [6.982, 0.121, 7.161], [3.208, 5.648, 13.319], [4.354, 5.127, 10.907], [2.14, 1.703, 6.037], [9.408, 4.476, 11.795], [4.692, 5.369, 16.12], [4.805, 9.402, 8.962], [7.857, 9.764, 6.092], [9.024, 3.335, 9.471], [2.883, 7.863, 11.855], [8.753, 5.523, 7.964], [1.642, 5.239, 5.55], [2.929, 1.735, 11.815], [5.622, 3.816, 6.286], [9.032, 7.354, 6.13], [8.516, 5.862, 6.4], [8.074, 9.997, 12.049], [4.952, 2.414, 6.634], [0.193, 0.365, 11.521], [9.152, 8.893, 6.558], [4.192, 6.049, 6.129], [2.104, 0.169, 5.484], [2.278, 7.878, 5.444], [9.487, 4.816, 5.539], [2.914, 1.918, 10.223], [0.617, 9.328, 11.861], [5.515, 5.344, 6.802], [2.284, 7.912, 8.526], [5.134, 9.604, 10.529], [2.138, 6.531, 7.704], [2.01, 1.713, 7.673], [8.978, 10.398, 9.158], [1.375, 7.956, 11.409], [0.213, 5.285, 11.272], [8.22, 3.645, 10.884], [3.814, 0.082, 8.553], [1.738, 9.137, 7.629], [0.053, 5.459, 9.683], [9.334, 0.508, 12.408], [4.441, 3.946, 15.342], [3.98, 0.603, 12.34], [5.136, 9.969, 12.113], [0.465, 4.179, 5.964], [3.65, 2.209, 5.687], [4.793, 6.673, 15.169], [7.254, 10.12, 22.512], [2.006, 3.109, 22.529], [7.264, 8.456, 18.374], [2.007, 10.114, 22.517], [4.45, 6.606, 22.578], [2.228, 8.481, 18.475], [5.879, 3.11, 21.038], [9.694, 3.113, 22.575], [7.254, 3.117, 22.505], [0.634, 10.115, 21.045], [9.696, 6.616, 22.569], [8.383, 0.002, 18.059], [1.033, 8.386, 16.842], [9.559, 6.77, 15.2], [3.043, 10.417, 17.866], [4.692, 9.675, 16.88], [6.946, 1.349, 18.41], [2.006, 6.616, 22.528], [4.45, 3.104, 22.573], [0.636, 3.116, 21.054], [2.164, 4.632, 18.335], [5.959, 10.049, 18.913], [10.019, 4.864, 20.76], [3.48, 7.669, 13.916], [2.042, 8.362, 20.566], [0.753, 10.042, 18.948], [9.114, 8.046, 17.803], [9.807, 9.749, 15.15], [7.291, 8.364, 20.56], [10.304, 6.505, 17.068], [10.017, 8.366, 20.754], [9.026, 5.23, 17.923], [2.046, 4.867, 20.572], [8.549, 8.365, 22.142], [3.298, 1.357, 22.151], [10.069, 9.913, 17.178], [1.142, 6.618, 18.819], [7.292, 4.872, 20.556], [1.821, 1.462, 18.358], [4.449, 10.107, 22.576], [0.7, 3.153, 18.969], [9.695, 10.115, 22.568], [8.545, 1.364, 22.139], [7.289, 1.365, 20.554], [0.517, 1.175, 16.851], [6.458, 6.635, 18.872], [10.018, 1.368, 20.755], [4.763, 1.358, 20.754], [1.522, 8.069, 14.137], [7.804, 2.83, 17.218], [4.768, 4.861, 20.763], [3.298, 8.356, 22.151], [4.02, 8.103, 17.909], [7.198, 4.8, 18.406], [8.546, 4.864, 22.143], [10.028, 8.179, 13.994], [5.88, 10.11, 21.043], [3.057, 2.902, 17.91], [5.029, 8.6, 12.923], [6.242, 4.997, 16.615], [2.042, 1.369, 20.566], [4.766, 8.358, 20.76], [3.705, 9.288, 15.213], [7.256, 6.616, 22.522], [7.008, 2.449, 14.368], [0.637, 6.615, 21.051], [5.885, 6.611, 21.048], [3.301, 4.858, 22.156], [6.117, 2.906, 15.908], [6.469, 8.691, 16.585], [0.945, 4.835, 16.75], [6.072, 3.153, 18.991], [9.903, 3.49, 17.549], [7.697, 2.327, 11.487], [7.72, 7.784, 10.094], [4.607, 7.655, 11.151], [2.228, 4.114, 14.956], [6.496, 2.077, 12.719], [5.65, 1.141, 16.809], [8.384, 8.605, 12.779], [6.471, 7.584, 15.126], [3.638, 5.524, 17.315], [1.856, 9.452, 15.412], [9.01, 1.5, 14.549]]}, "structure_after_r2SCAN": {"cell_angstrom": [10.5, 10.5, 28.0], "elements": "Si O O Si O O O O O O O O O O Si O O O O Si O Si O Si O O O Si O O Si O Si Si O O O O O Si O O Si Si Si Si Si O O O O O O Si Si O O O Si Si Si Si O O O O O O Si Si O O O O Hf O O Hf Hf O O Hf O O O O O Hf Hf O O Hf Hf O O Hf O O O O O Hf O O O Hf Hf Hf O O Hf O O O Hf O O O O O O O O Hf O Hf Hf Hf Hf O O O O O O O O Hf Hf Hf Hf O O O Li O Li Li Na Li O O Li O Li Na", "tags": "100111110011010010000000101011011001100100010100000110010011110011111001221221222221111112221121211121212221121212221122112211212111221212221111111111111111", "positions_angstrom": [[5.621, 5.39, 10.072], [6.033, 1.217, 6.459], [3.886, 8.082, 8.775], [3.127, 4.611, 12.043], [1.32, 1.251, 12.131], [0.182, 6.758, 11.926], [10.234, 0.484, 9.982], [6.027, 6.829, 10.594], [4.447, 2.524, 8.185], [1.002, 2.716, 5.422], [3.343, 3.031, 12.526], [6.787, 4.353, 10.498], [8.086, 0.843, 8.144], [1.336, 7.885, 9.804], [3.244, 1.565, 8.715], [6.092, 9.52, 7.991], [1.527, 4.511, 11.635], [9.304, 9.105, 8.193], [6.905, 5.936, 6.187], [1.547, 9.244, 6.026], [5.449, 5.414, 8.438], [9.769, 4.477, 8.654], [0.288, 3.91, 7.554], [2.596, 6.413, 6.149], [6.557, 0.026, 12.503], [10.462, 9.365, 5.746], [8.05, 9.736, 10.421], [6.982, 0.121, 7.161], [3.211, 5.568, 13.31], [4.161, 4.955, 10.812], [2.14, 1.703, 6.037], [9.238, 4.491, 11.732], [4.481, 5.247, 16.284], [4.805, 9.402, 8.962], [7.857, 9.764, 6.092], [8.979, 3.326, 9.421], [2.775, 7.762, 11.902], [8.753, 5.523, 7.964], [1.642, 5.239, 5.55], [2.878, 1.661, 11.815], [5.622, 3.816, 6.286], [9.032, 7.354, 6.13], [8.516, 5.862, 6.4], [8.029, 9.975, 12.049], [4.952, 2.414, 6.634], [0.136, 0.302, 11.56], [9.152, 8.893, 6.558], [4.192, 6.049, 6.129], [2.104, 0.169, 5.484], [2.278, 7.878, 5.444], [9.487, 4.816, 5.539], [2.878, 1.886, 10.224], [0.563, 9.265, 11.87], [5.515, 5.344, 6.802], [2.284, 7.912, 8.526], [5.138, 9.511, 10.542], [2.138, 6.531, 7.704], [2.01, 1.713, 7.673], [8.932, 10.36, 9.177], [1.288, 7.892, 11.405], [0.12, 5.221, 11.292], [8.151, 3.525, 10.827], [3.814, 0.082, 8.553], [1.738, 9.137, 7.629], [0.105, 5.38, 9.697], [9.313, 0.4, 12.519], [4.251, 3.828, 15.502], [3.925, 0.518, 12.309], [5.089, 9.89, 12.129], [0.465, 4.179, 5.964], [3.65, 2.209, 5.687], [4.506, 6.561, 15.338], [7.004, 10.053, 22.624], [1.756, 3.042, 22.641], [7.032, 8.401, 18.501], [1.756, 10.047, 22.629], [4.199, 6.539, 22.69], [1.978, 8.411, 18.584], [5.628, 3.042, 21.15], [9.443, 3.046, 22.687], [7.003, 3.049, 22.617], [0.383, 10.047, 21.157], [9.445, 6.549, 22.681], [8.13, -0.102, 18.193], [0.796, 8.3, 16.943], [9.387, 6.699, 15.257], [2.74, 10.349, 17.872], [4.456, 9.613, 16.977], [6.702, 1.275, 18.515], [1.755, 6.549, 22.64], [4.199, 3.037, 22.685], [0.385, 3.048, 21.166], [1.929, 4.544, 18.448], [5.691, 9.996, 19.015], [9.768, 4.797, 20.872], [3.362, 7.6, 13.958], [1.792, 8.295, 20.677], [0.489, 9.963, 19.05], [8.862, 7.952, 17.878], [9.598, 9.633, 15.239], [7.04, 8.296, 20.672], [10.087, 6.419, 17.16], [9.766, 8.298, 20.866], [8.806, 5.134, 17.996], [1.795, 4.799, 20.684], [8.298, 8.297, 22.254], [3.048, 1.29, 22.262], [9.814, 9.816, 17.283], [0.89, 6.541, 18.92], [7.042, 4.805, 20.668], [1.524, 1.384, 18.456], [4.198, 10.039, 22.688], [0.438, 3.095, 19.075], [9.445, 10.047, 22.68], [8.295, 1.297, 22.251], [7.038, 1.298, 20.666], [0.154, 1.144, 16.984], [6.235, 6.563, 18.98], [9.767, 1.3, 20.867], [4.512, 1.29, 20.866], [1.374, 7.952, 14.197], [7.592, 2.736, 17.324], [4.517, 4.793, 20.875], [3.047, 8.289, 22.263], [3.768, 8.059, 18.028], [6.978, 4.739, 18.523], [8.295, 4.797, 22.254], [9.89, 8.103, 14.06], [5.629, 10.043, 21.155], [2.779, 2.799, 18.017], [4.912, 8.542, 12.958], [6.076, 4.956, 16.691], [1.792, 1.302, 20.678], [4.515, 8.291, 20.872], [3.543, 9.198, 15.273], [7.005, 6.548, 22.633], [6.919, 2.376, 14.437], [0.386, 6.548, 21.163], [5.634, 6.543, 21.16], [3.05, 4.79, 22.268], [5.987, 2.816, 15.965], [6.218, 8.584, 16.725], [0.786, 4.798, 16.815], [5.849, 3.088, 19.093], [9.644, 3.345, 17.616], [7.799, 2.161, 11.467], [7.608, 7.486, 11.132], [4.488, 7.567, 11.165], [2.077, 4.064, 14.998], [6.566, 2.027, 12.728], [5.461, 1.063, 16.867], [8.307, 8.504, 12.684], [6.28, 7.212, 15.525], [3.501, 5.391, 17.541], [1.707, 9.267, 15.546], [8.935, 1.37, 14.734]]}, "run_times": ["melt and quench of 2 cells with the learned potential PET-MAD, 64 runs (156 atoms): 2,222 to 4,991 s each on 4 vCPUs (AMD EPYC, Intel Xeon).", "r²SCAN relaxation, 127 runs (156 atoms): 95 to 758 s each on 16 vCPUs (AMD EPYC, Intel Xeon).", "HSE06 single point, 4 runs (156 atoms): 324 to 595 s each on 16 vCPUs (AMD EPYC, Intel Xeon)."]}